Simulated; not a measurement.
{"step": "CHCNH* → CCNH* + H*", "face": "Pt(111)", "about": "Part of a network of reactions for the thermal atomic layer deposition of Pt on itself. The slab was cut from the crystal at rev-vdW-DF2's lattice (a = 3.954 Å), and is 6.8 Å thick, with its lowest 50% of atoms held. In rev-vdW-DF2's tests of this slab with Cl, CO and an adatom, a finer k-mesh than the energies' moved an energy of adsorption by up to 0.02 eV (1.5%), a wider cell (where the site was the same) by 0.03 eV (1.7%), and more held layers by 0.04 eV (2.7%), where the percentages are of those energies' mean size.", "method": "Plane-wave PAW DFT in our DFT code. rev-vdW-DF2 made the structures and vibrations, from starts that learned potentials proposed, and r²SCAN+rVV10, optB88-vdW and RPBE are single points on those structures. optB88-vdW is close kin to rev-vdW-DF2, so their agreement shows little, and RPBE has no dispersion, so it binds large fragments too weakly. A star marks what is adsorbed. Each fragment is alone in its cell on a clean face, where a film that grows is crowded and rough. Energies are electronic, with no zero-point energy unless they say so. The slab is Pt76, with its lowest 38 atoms held, in a cell of 1.29 nm² by 22.5 Å, with a dipole correction. Its k-mesh is 2×2 shifted for structures and 3×3 shifted for energies, which are extrapolated from a Gaussian smearing of 0.2 eV. Each energy had a search for lower electronic states. rev-vdW-DF2's also tested for a magnet, and the other methods have spin only where it found one. Wavenumbers are with the slab held still, so by the reduced mass the stretch of a bond to one of its atoms is too low, by up to about half where that atom is much the lighter. Reactants and products are each at their lowest found, and apart, from runs that aren't among those timed here. Atoms count as bonded within 1.22 times the sum of their covalent radii plus 0.1 Å, and hollows of different stacking aren't told apart.", "search": "The learned potential PET-MAD began 18 scans and 40 guesses with the bonds half made, and refined the lowest, which it also tried at 24 other places. Another learned potential climbed from 32 copies of the lowest tops. DFT tried 2 of the lowest paths, and a lower one may exist. Moves between sites and conformers are taken to be faster than the step. One calculator jumped between all these structures, which is the likely cause of any warning on its trajectory's energy.", "known_errors": ["Against 15 barriers of small molecules on Ru, Rh, Ir and NiAl, derived from measurements (three are those of functionals that match molecular beams, one of them RPBE), the mean absolute error was 0.41 eV (46% of the mean size) in rev-vdW-DF2, 0.50 (55%) in r²SCAN+rVV10, 0.35 (39%) in optB88-vdW and 0.16 (18%) in RPBE. On average rev-vdW-DF2 put the 7 from the gas 0.56 eV (77%) too low, the 5 splittings on the surface 0.29 eV (31%) too low and the 3 recombinations 0.28 eV (22%) too high. In rev-vdW-DF2, 29 differences between them of over 0.2 eV (0.87 on average) were 58% off, and 86% had the right sign. So rev-vdW-DF2 missed our pass mark (0.2 eV and 25%, with differences under 50% off and 85% right in sign). RPBE met it. Trends between faces are barely tested. No measured case had a halogen, a precursor or a large ligand, or was on Mo or a silicide.", "A random 162 steps were searched again on PET-MAD alone, about three times as hard and from another seed. In rev-vdW-DF2 its top was over 0.1 eV lower (about 14% of a typical barrier) in 24, and that much higher in 11. Only 10 of the lower ones were converged saddles that lead to the products, and those were at most 0.5 eV lower.", "As a test of the program alone, VASP made r²SCAN+rVV10 single points on the same structures for 1099 steps of smaller fragments without spin. Its barriers differed from our DFT code's by a mean 0.004 eV (0.6% of their mean size), and by at most 0.03."], "outcome": "The top is a saddle that was converged on DFT's forces, with a negative curvature along its mode. DFT relaxations from its two sides gave the structures before and after it. Those could stop at 0.05 eV/Å, so either may be a shelf and no true minimum.", "top_above_the_reactants_eV": {"rev-vdW-DF2": 0.84, "r²SCAN+rVV10": 0.74, "optB88-vdW": 0.96, "RPBE": 0.92, "range": "0.22 eV, 25% of their mean size (0.22 eV without RPBE)"}, "reaction_energy_eV": {"rev-vdW-DF2": 0.13, "r²SCAN+rVV10": -0.03, "optB88-vdW": 0.24, "RPBE": 0.2, "range": "0.27 eV, 180% of their mean size (0.27 eV without RPBE)", "signs": "too near zero to tell"}, "rates": {"about": "By transition-state theory, at kT/h over the highest in free energy of the top and the two sides, with no tunnelling, diffusion or count of equivalent paths. Where two fragments meet, a constant is per site, and is to be multiplied by both coverages. The adsorbate's atoms vibrate harmonically on a rigid slab, with imaginary modes and those under 50 cm⁻¹ raised to that, which understates the entropy of what is loosely bound.", "°C": [200, 300, 400], "forward": {"rev-vdW-DF2_zero_point_change_to_the_top_eV": -0.14, "rev-vdW-DF2_prefactor_over_the_top_at_300_°C_per_s": "1.2e+13", "log10_rate_constant_per_s": {"rev-vdW-DF2": [5.5, 6.9, 7.9], "r²SCAN+rVV10": [6.6, 7.8, 8.7], "optB88-vdW": [4.3, 5.9, 7.0], "RPBE": [4.7, 6.2, 7.3], "range": [2.3, 1.9, 1.7], "range_without_RPBE": [2.3, 1.9, 1.7]}}, "backward": {"rev-vdW-DF2_zero_point_change_to_the_top_eV": 0.01, "rev-vdW-DF2_prefactor_over_the_top_at_300_°C_per_s": "7.8e+12", "log10_rate_constant_per_s": {"rev-vdW-DF2": [5.1, 6.5, 7.5], "r²SCAN+rVV10": [4.5, 6.0, 7.1], "optB88-vdW": [5.1, 6.5, 7.4], "RPBE": [5.0, 6.4, 7.4], "range": [0.6, 0.5, 0.4], "range_without_RPBE": [0.6, 0.5, 0.4]}}}, "in_rev-vdW-DF2": {"apart": {"CHCNH*": "C to 2 Pt; C to 1 Pt", "CCNH*": "C to 3 Pt; C to 1 Pt", "H*": "H to 3 Pt"}, "along_the_path": {"before": {"eV_against_the_top_on_the_structures_mesh": -0.83, "parting_C1–H2_Å": 1.1, "bonded": "C to 2 Pt; C to 1 Pt"}, "top": {"eV_against_the_top_on_the_structures_mesh": 0.0, "parting_C1–H2_Å": 1.47, "bonded": "C to 3 Pt; H to 1 Pt; C to 1 Pt"}, "after": {"eV_against_the_top_on_the_structures_mesh": -0.49, "parting_C1–H2_Å": 2.5, "bonded": "C to 3 Pt; H to 1 Pt; C to 1 Pt"}}, "at_the_top": {"bonds_to_the_slab_Å": {"C1–Pt(s)": [1.99, 2.07, 2.16], "H2–Pt(s)": [1.66], "C3–Pt(s)": [2.08]}, "own_bonds_Å": {"C1–C3": 1.41, "C3–N4": 1.24, "N4–H5": 1.02}, "bader_charge_e": -0.1, "bader_charges_e": {"C1": -0.21, "H2": 0.09, "C3": 0.72, "N4": -1.1, "H5": 0.41}, "work_function_eV": {"clean": 5.95, "with_it": 5.72}, "d_band_centre_of_the_bonded_atoms_when_clean_eV": -2.18, "largest_move_of_a_slab_atom_Å": 0.21, "wavenumbers_cm-1": "780i 82 168 291 379 410 499 522 615 710 963 1052 1791 1854 3409", "structure_Å": "C1 0.00 0.00 1.20; H2 1.35 0.26 1.72; C3 -0.54 -0.99 2.06; N4 -0.80 -1.31 3.22; H5 -1.23 -2.23 3.38; Pt(s) -0.70 -1.73 0.12; Pt(s) -1.01 1.30 0.09; Pt(s) 1.76 0.12 0.12"}}, "run_times": ["a search for a fragment's poses with the learned potential PET-MAD (81 atoms): 483 s on 16 vCPUs (AMD EPYC).", "a search for a step's saddles with the learned potential PET-MAD (81 atoms): 1,112 s on 16 vCPUs (Intel Xeon).", "rev-vdW-DF2 search for a saddle and its ends in our DFT code, with the learned potential PET-MAD choosing the steps (81 atoms): 830 s on 16 vCPUs (AMD EPYC).", "rev-vdW-DF2 relaxation of a slab in our DFT code (76 atoms): 85 s on 16 vCPUs (Intel Xeon).", "rev-vdW-DF2 single point on a slab in our DFT code, with a search for lower electronic states, 3 runs (76 to 81 atoms): 46 to 675 s each on 16 vCPUs (AMD EPYC, Intel Xeon).", "r²SCAN+rVV10 single point on a slab in our DFT code, with a search for lower electronic states, 2 runs (76 to 81 atoms): 208 to 415 s each on 16 vCPUs (AMD EPYC).", "optB88-vdW single point on a slab in our DFT code, with a search for lower electronic states, 2 runs (76 to 81 atoms): 71 s each on 16 vCPUs (AMD EPYC, Intel Xeon).", "RPBE single point on a slab in our DFT code, with a search for lower electronic states, 2 runs (76 to 81 atoms): 77 to 78 s each on 16 vCPUs (AMD EPYC, Intel Xeon).", "searches for saddles and their ends with a learned potential, and not DFT (81 atoms): 18 s on one shared H100.", "rev-vdW-DF2 force constants of an adsorbate by finite differences in our DFT code (81 atoms): 2,235 s on 16 vCPUs (Intel Xeon)."]}